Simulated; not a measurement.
{"formula": "Ni4Cu4Ga", "space_group": "I4/mmm", "property": "relaxed structure and formation energy", "method": {"name": "r²SCAN", "program": "dft", "known_error": "On magnetic metals in our tests, it missed measured formation enthalpies by 0.08 eV per atom and volumes by 2% on average. Its competing phases and elements may have used any of our builds. Put on one zero, their energies agreed within 0.13 meV per atom in nine of ten, but about one magnetic run in fifty ended in another state."}, "notes": ["A learned potential took the relaxation's first steps, and DFT finished it. No distortion of lower symmetry was looked for, except any that an order of spins or orbitals brings, so the crystal may be unstable against one.", "The hull is built from a list of measured and predicted phases of these elements, in the same method. Most of those were relaxed by a learned potential and then loosely by DFT, which in a few left the potential's cell as it was.", "In our tests the cohesive energies of 22 transition metals missed by 0.4 eV per atom on average, and a compound carries its elements' errors in proportion.", "The states at the Fermi level are averaged over about 0.1 eV.", "The formation energy is relative to ferromagnetic fcc Ni, fcc Cu and α-Ga.", "Our list of phases has no other structure of this formula, so none was compared."], "caution": "Some of these results are doubtful; see the notes after them.", "values": {"formation_energy_eV_per_atom": -0.059, "energy_above_hull_meV_per_atom": 65, "cohesive_energy_eV_per_atom": 4.17, "band_gap_eV": 0.0, "states_at_fermi_level_per_eV_per_atom": 0.53, "unenhanced_sommerfeld_coefficient_mJ_per_K2_per_mol_of_atoms": 1.25, "density_g_per_cm3": 9.23, "volume_Å3_per_atom": 11.17, "magnetic_order": "antiferromagnetic", "kind_of_order_is_decided_in_this_method": false, "net_moment_μB_per_formula_unit": 0.0, "dimensions_of_bonding": 3, "is_polar": false, "nearest_neighbours_Å": {"Ni–Ni": 2.43, "Ni–Cu": 2.47, "Ni–Ga": 2.51}, "neighbours": {"Ni": "5 Ni (1 at 2.43 and 4 at 2.49 Å), 6 Cu (2 at 2.47 and 4 at 2.54 Å) and 1 Ga at 2.51 Å [cuboctahedron]", "Cu": "6 Ni (2 at 2.47 and 4 at 2.54 Å), 4 Cu (2 at 2.49 and 2 at 2.52 Å) and 2 Ga at 2.54 Å [cuboctahedron]", "Ga": "4 Ni at 2.51 Å and 8 Cu at 2.54 Å [cuboctahedron]"}, "shortest_distances_of_other_pairs_Å": {"Ga–Ga": 3.62}, "lowest_mixture_of_other_formulas": [{"formula": "Ni3Ga", "space_group": "Pm-3m", "share_of_atoms": 0.444, "formation_energy_eV_per_atom": -0.278, "structure_is_from": "the Materials Project"}, {"formula": "Cu", "share_of_atoms": 0.444}, {"formula": "Ni", "share_of_atoms": 0.111}], "energy_above_that_mixture_meV_per_atom": 65}, "structure": {"cell": {"a": 7.449, "c": 3.623}, "sites": [["Ni", "8i", 0.3372, 0, 0], ["Cu", "8h", 0.331, 0.331, 0], ["Ga", "2a", 0, 0, 0]], "relaxed_in": "r²SCAN", "before_relaxation": {"source": "a calculated one from the Alexandria database", "space_group": "I4/mmm", "cell": {"a": 7.527, "c": 3.686}, "sites": [["Ni", "8i", 0.3363, 0, 0], ["Cu", "8h", 0.331, 0.331, 0], ["Ga", "2a", 0, 0, 0]]}}, "notes_on_the_results": {"notes": ["The magnetic order is undecided, since the lowest states are too close to rank with confidence. Only some starts reach its moments, and DFT often gives such a metal moments that the real one lacks, so this one's may not be real."]}, "run_times": {"relaxation_and_ground_state": ["The learned potential PET-OMat, first guess at the structure, which DFT may not use (9 atoms): 11 s on 4 vCPUs (AMD EPYC).", "r²SCAN single point, 13 runs: from 8 s (9 atoms, 360 k-points, light settings) to 39 s (9 atoms, 320 k-points, spin-polarised, light settings) on 4 vCPUs (AMD EPYC), summing to 4.2 min.", "r²SCAN single point, 7 runs (18 atoms, spin-polarised): from 13 s (160 k-points, light settings) to 36 s (648 k-points) on 16 vCPUs (AMD EPYC), summing to 2.5 min.", "r²SCAN relaxation, 5 runs: from 11 s (9 atoms, 1,029 k-points, 5 steps) to 62 s (18 atoms, 648 k-points, spin-polarised, 4 steps) on 16 vCPUs (AMD EPYC), summing to 1.9 min.", "r²SCAN single point with band energies (18 atoms, 648 k-points, bands at 138 k-points, spin-polarised): 58 s on 16 vCPUs (AMD EPYC).", "Together these used 1.7 vCPU-hours."]}}